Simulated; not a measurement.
{"material": "amorphous Si₇₄Mg₂₆ oxide", "family": "silicate glasses and oxynitrides", "design": {"base": "Si", "second": "Mg", "second_percent": 26, "third": null, "third_percent": 0, "fourth": null, "fourth_percent": 0, "nitrogen": 0}, "nominal_atomic_percent": {"Mg": 9.49, "O": 63.5, "Si": 27.01}, "method": "One cell of this glass, which learned potentials quenched from the melt and DFT then relaxed. One cell's values scatter about the glass's. Springs kept the hot anions from pairing. So fast a quench leaves more disorder than a real glass has, and the composition may really crystallise or unmix. VASP then calculated the cells in r²SCAN+rVV10 at one k-point, without spin. A cell counts as relaxed if no force is over 0.15 eV/Å. A learned potential proposes how the ions follow a strain or a field, and directions in which it slides are pinned. That can leave one cell's modulus a fifth too high. The moduli are Voigt's averages, an upper bound. Neighbours are counted within 1.32 times the cation's usual distance to its three nearest anions, and their means are over the cations. The mean bond length averages each kind of bond's median. The formation energy is from the elements' crystals and molecules, whose runs had their own cutoff and k-meshes, with no correction. The electrons' responses are plain r²SCAN's. The spectrum is of independent electrons on a finer mesh, with the empty bands raised by HSE06's shift. Tauc's line is fitted where α is 30,000 to 200,000 per cm, and no gap is given where it ends well below the cells' lowest transitions. The index is at 633 nm, from ε∞ in a finite field, with that spectrum's dispersion.", "check_against_measurements": {"summary": "Against measurements on dense films and bulk glasses of oxides and oxynitrides, this method's mean error, and its root-mean-square error in a change, were: density 1% low and 5% (45 cases); Young's modulus 18% low and 21% (29 cases); index 1% high and 3% (34 cases); dielectric constant κ 3% low and 37% (76 cases); Tauc gap 13% low and 23% (31 cases, and 1 with no value). Over amorphous materials of all sorts, they were 1% high and 2% for 50 bond lengths, and 1% high and 13% for 53 coordination numbers. No formation energy or thermal conductivity was compared.", "properties": {"density": {"bar": "met", "least_change_taken_as_resolved": "12%"}, "Young's modulus": {"bar": "missed, with an error in a change of 21% (23% among films), against a bar of 11% and 64% for predicting no change", "least_change_taken_as_resolved": "26%"}, "refractive index": {"bar": "missed, with an error in a change of 4.1% among films, against a bar of 3.5% and 19% for predicting no change", "least_change_taken_as_resolved": "7%"}, "dielectric constant κ": {"bar": "missed, with an error in a change of 37% (45% among films), against a bar of 15% and 90% for predicting no change", "least_change_taken_as_resolved": "57%"}, "Tauc gap": {"bar": "missed, with an error in a change of 23%, against a bar of 9% and 39% for predicting no change", "least_change_taken_as_resolved": "26%"}, "mean bond length": {"bar": "missed, with an error in a change of 2.7% among films, against a bar of 2% and 22% for predicting no change", "least_change_taken_as_resolved": "4%"}, "mean coordination number": {"bar": "missed, with an error in a change of 13% (15% among films), against a bar of 10% and 69% for predicting no change", "least_change_taken_as_resolved": "17%"}}}, "atoms_in_the_cell": {"Mg": 10, "O": 64, "Si": 27}, "density_g_per_cm3": 2.409, "youngs_modulus_gpa": 68.714, "mean_coordination": 4.054, "mean_bond_length_angstrom": 1.729, "formation_energy_ev_per_atom": -2.945, "static_dielectric_constant": 5.204, "refractive_index": 1.515, "tauc_gap_ev": 6.226, "bulk_modulus_gpa": 43.439, "shear_modulus_gpa": 27.789, "electronic_dielectric_constant": 2.267, "hse06_gap_between_levels_at_gamma_ev": 5.289, "failures": [], "structure_from_the_learned_potential": {"cubic_cell_side_angstrom": 11.216, "positions_angstrom": {"Mg": [[3.601, 11.033, 8.418], [0.964, 8.346, 3.092], [9.865, 8.542, 6.039], [11.024, 6.52, 8.844], [10.328, 9.958, 8.641], [8.195, 1.405, 2.398], [7.781, 10.368, 4.025], [3.917, 3.23, 2.657], [5.304, 8.079, 8.222], [2.677, 2.323, 5.12]], "O": [[6.236, 2.84, 5.867], [5.367, 4.061, 8.013], [6.9, 2.387, 3.312], [7.724, 7.874, 11.012], [4.632, 0.436, 1.467], [4.623, 0.479, 6.998], [7.206, 4.512, 9.897], [10.008, 4.642, 6.203], [2.321, 3.032, 6.839], [9.076, 5.738, 0.161], [2.071, 0.367, 0.955], [10.681, 3.996, 3.754], [6.428, 0.393, 5.021], [10.706, 10.411, 6.816], [2.702, 5.105, 0.59], [2.412, 7.42, 6.46], [1.309, 9.007, 0.528], [1.009, 6.626, 2.213], [11.051, 8.378, 9.578], [8.361, 8.588, 4.611], [8.188, 7.22, 2.277], [9.367, 0.327, 3.721], [9.782, 0.953, 9.319], [7.446, 4.994, 6.781], [4.786, 4.343, 10.517], [0.862, 5.737, 5.127], [8.96, 1.389, 0.693], [7.156, 10.958, 2.285], [8.479, 10.331, 10.513], [2.039, 10.186, 6.471], [8.896, 2.986, 7.83], [6.895, 6.307, 4.248], [3.713, 9.093, 7.998], [8.812, 8.986, 7.758], [6.593, 9.303, 9.151], [3.424, 2.593, 0.657], [3.682, 0.556, 10.105], [10.944, 10.903, 11.065], [2.036, 3.19, 3.425], [0.504, 4.138, 1.372], [5.945, 9.732, 0.365], [5.058, 5.243, 5.623], [5.28, 9.452, 2.978], [0.24, 2.893, 8.429], [0.195, 10.418, 2.406], [2.419, 3.672, 9.529], [1.271, 5.335, 7.817], [0.636, 6.392, 10.879], [11.198, 1.8, 2.54], [5.049, 4.678, 3.005], [11.029, 7.241, 7.025], [2.685, 9.064, 3.117], [7.33, 0.164, 7.558], [4.369, 2.015, 4.189], [5.578, 6.473, 9.044], [9.323, 5.434, 8.679], [4.116, 9.072, 5.334], [9.597, 6.397, 4.342], [0.704, 0.446, 4.713], [10.142, 8.057, 0.854], [9.65, 3.44, 10.263], [6.292, 9.443, 6.687], [0.207, 9.021, 4.805], [4.423, 7.084, 3.756]], "Si": [[1.215, 5.582, 1.063], [0.218, 7.996, 11.087], [4.06, 8.655, 3.735], [0.568, 3.299, 2.77], [0.608, 10.32, 5.687], [10.574, 5.196, 4.792], [5.718, 10.481, 1.805], [8.771, 7.197, 0.809], [1.132, 6.455, 6.55], [3.498, 0.923, 0.398], [0.884, 10.535, 0.935], [3.065, 8.912, 6.531], [7.458, 9.773, 7.811], [5.337, 5.789, 4.068], [9.469, 0.384, 10.865], [10.919, 0.453, 3.391], [7.191, 9.343, 10.674], [5.973, 4.274, 6.536], [9.985, 2.529, 8.947], [5.96, 1.99, 4.498], [6.007, 11.154, 6.535], [1.637, 3.686, 8.088], [8.868, 4.518, 7.304], [3.294, 3.928, 10.864], [8.745, 4.769, 10.14], [8.202, 7.142, 3.894], [5.716, 4.938, 9.343]]}}, "structure_relaxed_by_dft": {"cubic_cell_side_angstrom": 11.176, "positions_angstrom": {"Mg": [[3.514, 11.019, 8.337], [0.928, 8.28, 3.135], [9.826, 8.527, 6.019], [10.995, 6.51, 8.805], [10.224, 9.928, 8.619], [8.196, 1.414, 2.393], [7.755, 10.342, 4.02], [3.872, 3.232, 2.648], [5.259, 8.002, 8.226], [2.677, 2.239, 5.084]], "O": [[6.18, 2.85, 5.839], [5.35, 4.007, 8.03], [6.92, 2.416, 3.308], [7.748, 7.809, 10.905], [4.673, 0.456, 1.38], [4.557, 0.5, 6.925], [7.221, 4.443, 9.888], [9.965, 4.652, 6.167], [2.369, 3.014, 6.787], [9.071, 5.679, 0.211], [2.093, 0.346, 1.026], [10.629, 3.957, 3.728], [6.407, 0.408, 4.989], [10.63, 10.432, 6.817], [2.697, 5.101, 0.597], [2.413, 7.415, 6.413], [1.326, 8.972, 0.501], [0.968, 6.586, 2.212], [10.986, 8.363, 9.539], [8.335, 8.564, 4.596], [8.102, 7.229, 2.252], [9.341, 0.317, 3.74], [9.795, 0.926, 9.276], [7.413, 4.977, 6.802], [4.803, 4.293, 10.543], [0.858, 5.739, 5.072], [8.87, 1.405, 0.65], [7.162, 10.925, 2.272], [8.484, 10.275, 10.422], [2.007, 10.188, 6.547], [8.897, 2.956, 7.79], [6.873, 6.275, 4.263], [3.714, 9.065, 7.975], [8.751, 8.941, 7.691], [6.556, 9.24, 9.096], [3.376, 2.585, 0.663], [3.569, 0.574, 10.036], [10.913, 10.894, 11.091], [2.012, 3.147, 3.41], [0.497, 4.099, 1.34], [5.973, 9.654, 0.364], [5.027, 5.278, 5.679], [5.238, 9.456, 2.95], [0.293, 2.854, 8.365], [0.202, 10.339, 2.439], [2.439, 3.695, 9.481], [1.286, 5.315, 7.755], [0.631, 6.368, 10.824], [11.139, 1.762, 2.503], [4.988, 4.67, 3.064], [10.993, 7.226, 6.992], [2.642, 9.005, 3.052], [7.258, 0.165, 7.538], [4.359, 1.98, 4.126], [5.585, 6.416, 9.068], [9.314, 5.403, 8.665], [4.036, 9.153, 5.281], [9.569, 6.376, 4.263], [0.729, 0.468, 4.714], [10.113, 8.027, 0.869], [9.693, 3.41, 10.218], [6.231, 9.41, 6.621], [0.229, 9.013, 4.839], [4.417, 7.105, 3.802]], "Si": [[1.197, 5.556, 1.05], [0.216, 7.974, 11.042], [4.02, 8.662, 3.704], [0.553, 3.261, 2.74], [0.597, 10.325, 5.72], [10.534, 5.178, 4.748], [5.727, 10.453, 1.773], [8.746, 7.156, 0.806], [1.135, 6.442, 6.503], [3.472, 0.924, 0.384], [0.901, 10.48, 0.971], [3.046, 8.912, 6.513], [7.394, 9.727, 7.751], [5.3, 5.792, 4.111], [9.442, 0.388, 10.826], [10.89, 0.433, 3.395], [7.197, 9.28, 10.602], [5.938, 4.266, 6.551], [10.001, 2.5, 8.894], [5.946, 2.001, 4.462], [5.949, 11.125, 6.491], [1.676, 3.676, 8.031], [8.848, 4.498, 7.289], [3.288, 3.919, 10.834], [8.758, 4.721, 10.132], [8.16, 7.123, 3.87], [5.728, 4.877, 9.361]]}}, "run_times": ["melt and quench on the learned potential PET-MAD-S 1.6 (with VASP's single points, to correct its pressure), 6 runs (99 to 101 atoms): 4,742 to 7,083 s each on 4 vCPUs (AMD EPYC, Intel Xeon).", "r²SCAN+rVV10 relaxation in VASP, 6 runs (99 to 101 atoms): 214 to 867 s each on 16 vCPUs (AMD EPYC, Intel Xeon).", "r²SCAN response to a field in VASP, 4 runs (99 to 101 atoms): 795 to 1,487 s each on 16 vCPUs (AMD EPYC, Intel Xeon).", "r²SCAN response to a field in VASP (again, by damped steps, as the Born charges had missed their sum rule) (99 atoms): 2,618 s on 16 vCPUs (AMD EPYC).", "r²SCAN+rVV10 force constants in VASP, 4 runs (99 to 101 atoms): 373 to 743 s each on 16 vCPUs (AMD EPYC, Intel Xeon).", "r²SCAN+rVV10 elastic constants in VASP, 6 runs (99 to 101 atoms): 732 to 1,144 s each on 16 vCPUs (AMD EPYC, Intel Xeon).", "HSE06 levels in VASP, 4 runs (99 to 101 atoms): 128 to 178 s each on 16 vCPUs (AMD EPYC).", "r²SCAN optical spectrum in VASP, 4 runs (99 to 101 atoms): 324 to 607 s each on 16 vCPUs (AMD EPYC, Intel Xeon)."]}